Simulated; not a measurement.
{"material": "amorphous Hf₀.₉Sr₀.₁O₁.₉ on 4H-SiC", "family": "amorphous insulators on GaN and silicon carbide", "design": {"channel": "4H-SiC", "host": "Hf", "guest": "Sr", "share": 0.1, "nitrogen": 0}, "what": "one cell of amorphous Hf₀.₉Sr₀.₁O₁.₉", "formula": "Hf31Sr3O65", "method": "Quenched from the melt with the learned potential PET-MAD, which also gave the vibrations, and relaxed with its cell in r²SCAN (our DFT code). The gap with vibrations is from one snapshot, so its difference from the gap at rest is noisy. A gap is at Γ. It passes over one filled level for every 20 anions, and up to as many empty ones that are spread over fewer than ten atoms. The optical permittivity is from r²SCAN in VASP.", "check_against_measurements": {"summary": "Barriers for holes were compared with 18 photoemission values from three groups, mostly of simple oxides on GaN. A change of insulator within one group's values was 0.63 eV off, against 1.03 eV for predicting no change, but among the metal oxides alone it was hardly better than predicting no change. Barriers for electrons failed the same check (1.6 eV off, no better than no change), and oxynitrides, the interface's own dipole and the other properties are unchecked.", "properties": {"barrier for holes": {"bar": "missed, with an error in a change of 0.63 eV, where 0.5 was allowed and predicting no change gives 1.03", "least_change_taken_as_resolved": "0.65 eV"}}, "failed": {"barrier for electrons": "an error in a change of 1.63 eV, against a bar of 0.50 and 1.60 for predicting no change"}}, "known_limit": "Against 12 measured cases on GaN and SiC, ten of this method's conduction edges were within about 0.8 eV, as often high as low. MgO's was about 3 eV too low, and that of an oxide of Al and Ti 1.5 eV too high. So a change in the barrier for electrons between insulators was no better than predicting none.", "caveats": ["By our own rule, a cell is partly crystallised if its cations' strongest Bragg peak is over half a perfect crystal's. Glassy ones have 0.15 to 0.4 of it, and some lie between.", "The hybrid's gaps of these glasses can miss those of real films by about 2 eV either way. Silica's is 9.9 eV against a measured 8.9 (Afanas'ev and Stesmans, 2000), and MgO's barriers on GaN are 2.3 eV for holes and 0.1 for electrons, against a measured 1.2 and 2.8 (Supardan and colleagues, 2019)."], "quench_ps": 14.7, "partly_crystallised": false, "density_g_cm3": 8.504, "optical_permittivity_zz": 3.959, "gap_ev": {"r2scan": 4.537, "hse06": 5.569, "dielectric_dependent_pbe0": 6.342, "dielectric_dependent_pbe0_with_vibrations": 6.237}, "cations": {"Hf": {"anions_around": 6.226, "median_bond_angstrom": 2.091}, "Sr": {"anions_around": 6.0, "median_bond_angstrom": 2.574}}, "largest_force_left_ev_angstrom": 0.045, "structure_from_learned_potential": {"lattice_angstrom": [[11.074, 0.0, 0.0], [0.0, 11.074, 0.0], [0.0, 0.0, 11.074]], "sites_fractional": [["Hf", 0.2679, 0.7797, 0.6332], ["O", 0.2222, 0.3254, 0.8867], ["O", 0.0689, 0.907, 0.9416], ["O", 0.1846, 0.2866, 0.2436], ["Hf", 0.3999, 0.8288, 0.2047], ["Hf", 0.6963, 0.9352, 0.9727], ["Hf", 0.4503, 0.257, 0.3429], ["Hf", 0.3285, 0.2253, 0.7438], ["O", 0.9823, 0.2936, 0.3716], ["O", 0.5308, 0.0821, 0.3737], ["O", 0.4486, 0.8493, 0.6297], ["Hf", 0.0303, 0.3977, 0.2245], ["O", 0.92, 0.9961, 0.5915], ["O", 0.3761, 0.6368, 0.7585], ["O", 0.3063, 0.1249, 0.3959], ["Hf", 0.9351, 0.8124, 0.5703], ["Hf", 0.4295, 0.0083, 0.514], ["O", 0.3001, 0.9738, 0.1803], ["Hf", 0.6188, 0.2787, 0.9099], ["O", 0.5042, 0.5396, 0.5092], ["O", 0.6744, 0.5903, 0.2086], ["O", 0.4513, 0.2193, 0.8815], ["O", 0.9112, 0.6897, 0.7327], ["O", 0.5813, 0.8373, 0.8546], ["Sr", 0.7069, 0.491, 0.4134], ["Hf", 0.0975, 0.0518, 0.6309], ["O", 0.759, 0.9498, 0.7945], ["O", 0.1438, 0.6353, 0.6942], ["Hf", 0.4271, 0.7539, 0.8987], ["Hf", 0.8151, 0.6327, 0.0929], ["Hf", 0.0072, 0.523, 0.6131], ["O", 0.6174, 0.0028, 0.5735], ["O", 0.1093, 0.4335, 0.5065], ["O", 0.1175, 0.4345, 0.0701], ["Hf", 0.2323, 0.9799, 0.9198], ["Hf", 0.9545, 0.1367, 0.2805], ["O", 0.6138, 0.0999, 0.0022], ["Hf", 0.8332, 0.1043, 0.7262], ["O", 0.7802, 0.2195, 0.858], ["O", 0.6325, 0.6554, 0.7052], ["Hf", 0.2279, 0.605, 0.1131], ["O", 0.3491, 0.4676, 0.0707], ["O", 0.3254, 0.7541, 0.0522], ["O", 0.2441, 0.9517, 0.5494], ["O", 0.3289, 0.3595, 0.4376], ["Hf", 0.0633, 0.7425, 0.8426], ["Hf", 0.2627, 0.3065, 0.0742], ["O", 0.2634, 0.131, 0.0166], ["O", 0.0461, 0.4455, 0.7738], ["O", 0.8955, 0.7703, 0.2314], ["O", 0.8311, 0.4753, 0.6302], ["O", 0.4057, 0.9472, 0.9461], ["Hf", 0.033, 0.683, 0.3214], ["O", 0.0785, 0.0959, 0.4336], ["O", 0.5165, 0.6234, 0.9809], ["Hf", 0.2158, 0.4927, 0.8079], ["Hf", 0.6335, 0.8484, 0.6751], ["O", 0.1321, 0.7583, 0.1845], ["O", 0.5421, 0.9237, 0.1481], ["O", 0.9468, 0.2553, 0.1427], ["O", 0.3524, 0.4085, 0.7061], ["O", 0.6192, 0.2928, 0.4106], ["O", 0.7776, 0.2092, 0.5974], ["O", 0.3675, 0.8766, 0.3762], ["O", 0.2551, 0.8159, 0.8223], ["O", 0.6203, 0.4256, 0.7813], ["Hf", 0.4959, 0.5229, 0.685], ["O", 0.0017, 0.1315, 0.7691], ["Hf", 0.7681, 0.5564, 0.7742], ["Hf", 0.4446, 0.074, 0.0706], ["O", 0.9227, 0.5436, 0.2315], ["Hf", 0.5295, 0.5136, 0.1245], ["O", 0.843, 0.9786, 0.0782], ["Hf", 0.1655, 0.2716, 0.4437], ["O", 0.719, 0.778, 0.056], ["O", 0.6145, 0.3754, 0.0535], ["O", 0.7997, 0.0727, 0.3394], ["Hf", 0.3558, 0.5377, 0.3955], ["O", 0.419, 0.2305, 0.1646], ["O", 0.4305, 0.1559, 0.6157], ["Hf", 0.6879, 0.1377, 0.4648], ["O", 0.2353, 0.0643, 0.7686], ["O", 0.1732, 0.618, 0.9328], ["O", 0.95, 0.6442, 0.4821], ["O", 0.0616, 0.0026, 0.218], ["O", 0.7573, 0.8054, 0.5449], ["O", 0.2816, 0.6638, 0.499], ["O", 0.9564, 0.7199, 0.996], ["Hf", 0.2005, 0.974, 0.3501], ["O", 0.8116, 0.5242, 0.9458], ["O", 0.0628, 0.8385, 0.4223], ["Hf", 0.9868, 0.8735, 0.1033], ["O", 0.0809, 0.8579, 0.6846], ["O", 0.4803, 0.436, 0.2863], ["Sr", 0.979, 0.2995, 0.9206], ["O", 0.1636, 0.5449, 0.2845], ["O", 0.3848, 0.6428, 0.2408], ["Sr", 0.7146, 0.8759, 0.2803], ["O", 0.1806, 0.2185, 0.6154]]}, "structure_after_r2scan": {"lattice_angstrom": [[11.118, -0.18, -0.163], [-0.18, 11.039, -0.15], [-0.163, -0.15, 10.884]], "sites_fractional": [["Hf", 0.2614, 0.7789, 0.631], ["O", 0.2275, 0.3427, 0.8856], ["O", 0.0658, 0.8932, 0.9488], ["O", 0.1883, 0.2902, 0.2407], ["Hf", 0.403, 0.8411, 0.1973], ["Hf", 0.6953, 0.9344, 0.985], ["Hf", 0.4417, 0.264, 0.3468], ["Hf", 0.3226, 0.2125, 0.7664], ["O", 0.987, 0.244, 0.3504], ["O", 0.514, 0.0915, 0.3751], ["O", 0.4449, 0.8473, 0.6386], ["Hf", 0.0335, 0.3888, 0.2423], ["O", 0.9128, 0.9847, 0.6084], ["O", 0.3705, 0.6331, 0.7477], ["O", 0.2948, 0.1272, 0.394], ["Hf", 0.9276, 0.8051, 0.5836], ["Hf", 0.4238, 0.0094, 0.5178], ["O", 0.3135, 0.9848, 0.1361], ["Hf", 0.6334, 0.2937, 0.9208], ["O", 0.4984, 0.5494, 0.5131], ["O", 0.6836, 0.619, 0.204], ["O", 0.466, 0.2223, 0.8975], ["O", 0.9081, 0.6918, 0.746], ["O", 0.5867, 0.8277, 0.8655], ["Sr", 0.6929, 0.4996, 0.4144], ["Hf", 0.0952, 0.0461, 0.6456], ["O", 0.7426, 0.9636, 0.8003], ["O", 0.1318, 0.6283, 0.6753], ["Hf", 0.4234, 0.7546, 0.8953], ["Hf", 0.833, 0.6203, 0.1001], ["Hf", 0.9976, 0.5062, 0.5887], ["O", 0.6138, 0.9921, 0.5583], ["O", 0.0745, 0.4261, 0.4516], ["O", 0.1097, 0.4328, 0.076], ["Hf", 0.2357, 0.9699, 0.9445], ["Hf", 0.9118, 0.1262, 0.2246], ["O", 0.6302, 0.1084, 0.0113], ["Hf", 0.8329, 0.1091, 0.7304], ["O", 0.7851, 0.2337, 0.8586], ["O", 0.6348, 0.6565, 0.712], ["Hf", 0.1957, 0.6104, 0.0962], ["O", 0.3386, 0.4882, 0.0912], ["O", 0.3153, 0.7515, 0.0508], ["O", 0.2458, 0.9456, 0.5543], ["O", 0.3195, 0.3694, 0.4359], ["Hf", 0.0711, 0.7311, 0.8438], ["Hf", 0.2629, 0.3195, 0.0762], ["O", 0.2717, 0.1487, 0.9904], ["O", 0.0544, 0.4193, 0.733], ["O", 0.9007, 0.766, 0.2435], ["O", 0.8219, 0.4762, 0.6221], ["O", 0.4138, 0.9518, 0.9295], ["Hf", 0.0413, 0.6827, 0.3327], ["O", 0.0822, 0.0767, 0.461], ["O", 0.5088, 0.6235, 0.9747], ["Hf", 0.2213, 0.4841, 0.7726], ["Hf", 0.6289, 0.8495, 0.6796], ["O", 0.1431, 0.7949, 0.2212], ["O", 0.5637, 0.902, 0.1354], ["O", 0.9238, 0.2762, 0.1283], ["O", 0.3663, 0.3944, 0.7065], ["O", 0.6143, 0.2969, 0.4175], ["O", 0.781, 0.204, 0.5936], ["O", 0.3557, 0.8923, 0.364], ["O", 0.2498, 0.8076, 0.8274], ["O", 0.6242, 0.4276, 0.7865], ["Hf", 0.4971, 0.5216, 0.6879], ["O", 0.0019, 0.1389, 0.7766], ["Hf", 0.7693, 0.5569, 0.7732], ["Hf", 0.4529, 0.0964, 0.0498], ["O", 0.9281, 0.5376, 0.24], ["Hf", 0.5254, 0.5347, 0.1312], ["O", 0.853, 0.0018, 0.082], ["Hf", 0.1625, 0.248, 0.4431], ["O", 0.8007, 0.785, 0.0264], ["O", 0.6212, 0.3993, 0.064], ["O", 0.7775, 0.0638, 0.3267], ["Hf", 0.357, 0.5468, 0.3843], ["O", 0.4194, 0.2406, 0.163], ["O", 0.4262, 0.1461, 0.6361], ["Hf", 0.681, 0.1372, 0.4573], ["O", 0.2299, 0.0504, 0.7816], ["O", 0.1778, 0.5953, 0.9084], ["O", 0.9383, 0.6427, 0.4806], ["O", 0.0498, 0.0101, 0.2187], ["O", 0.7472, 0.794, 0.547], ["O", 0.2719, 0.6685, 0.4871], ["O", 0.0171, 0.6835, 0.0374], ["Hf", 0.1787, 0.959, 0.3583], ["O", 0.8292, 0.519, 0.9426], ["O", 0.0557, 0.836, 0.4428], ["Hf", 0.9776, 0.8663, 0.1078], ["O", 0.0803, 0.8523, 0.6918], ["O", 0.4866, 0.4432, 0.29], ["Sr", 0.9818, 0.323, 0.9146], ["O", 0.1729, 0.5596, 0.2767], ["O", 0.4306, 0.6673, 0.2571], ["Sr", 0.7096, 0.842, 0.3158], ["O", 0.1852, 0.2213, 0.6261]]}, "run_times": ["r²SCAN and HSE06 on the channel's crystal in our DFT code (8 atoms): 8 s on 16 vCPUs (Intel Xeon).", "melt, quench and vibrations of the glass with PET-MAD, 6 runs (99 atoms): 795 to 2,281 s each on 4 vCPUs (AMD EPYC, Intel Xeon).", "r²SCAN relaxation of the glass in our DFT code, 6 runs (99 atoms): 167 to 501 s each on 16 vCPUs (AMD EPYC, Intel Xeon).", "levels of the glass in our DFT code, once with HSE06 and twice with dielectric-dependent PBE0, 6 runs (99 atoms): 521 to 1,054 s each on 16 vCPUs (AMD EPYC).", "melt and quench of the insulator on the channel with PET-MAD, 10 runs (273 atoms): 629 to 1,533 s each on 16 vCPUs (AMD EPYC, Intel Xeon).", "r²SCAN relaxation of the stack in our DFT code, 10 runs (369 atoms): 225 to 773 s each on 16 vCPUs (AMD EPYC)."]}